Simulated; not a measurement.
{"formula": "CaCr2O4", "space_group": "Pnma", "property": "Bader charges", "method": {"name": "r²SCAN+U (U = 1 eV on Cr), with Bader's analysis of the density", "program": "our DFT code", "known_error": "In our tests on over 100 crystals, our DFT code's and VASP's mean charges of an element differed by 0.01 e in the median, and by about 0.3 e at most, in perchlorates, where our DFT code's match a calculation with all the electrons."}, "notes": ["A Bader charge is not an oxidation state: in a salt it's usually smaller, and in an alloy it also counts how the atoms share the space.", "Our own script averages the atoms' charges, and gives any maximum of the density on a bond between two like atoms of a non-metal or metalloid to those atoms.", "The remaining notes are on the crystal's structure and ground state.", "In our tests on oxides, the gap in r²SCAN with a U missed measured ones by 0.5 eV on average, and was about as often too wide as too narrow.", "r²SCAN+U can choose the wrong magnetic order, or give one to a crystal that really has none."], "structure": {"cell": {"a": 9.091, "b": 2.967, "c": 10.64}, "sites": [["Ca", "4c", 0.2404, 0.25, 0.1594], ["Cr", "4c", 0.0596, 0.25, 0.3871], ["Cr", "4c", 0.0836, 0.25, 0.8991], ["O", "4c", 0.0827, 0.25, 0.573], ["O", "4c", 0.2977, 0.25, 0.839], ["O", "4c", 0.3833, 0.25, 0.525], ["O", "4c", 0.4726, 0.25, 0.2852]], "relaxed_in": "r²SCAN+U (U = 1 eV on Cr)", "starting_structure": "a measured one from the Crystallography Open Database"}, "values": {"mean_charges_e": {"Ca": 1.56, "Cr": 1.84, "O": -1.31}, "mean_basin_volumes_Å3": {"Ca": 10.5, "Cr": 7.8, "O": 11.4}}, "ground_state": {"method": "r²SCAN+U", "program": "our DFT code", "energy_above_hull_meV_per_atom": 0, "magnetic_order": "antiferromagnetic"}, "run_times": {"this_property": ["Our DFT code, r²SCAN+U single point with Bader charges (56 atoms, 80 k-points, spin-polarised): 3.7 min on 16 vCPUs (AMD EPYC)."]}}